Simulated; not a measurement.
{"material": "amorphous SiO₂/largely crystalline HfO₂ with an oxide layer of Mo, at 10.9×10¹⁴ cations/cm²", "family": "thinner and thicker dipole layers between amorphous silica and largely crystalline hafnia", "design": {"dopant": "Mo", "codopant": null, "share": 50, "cations": 12}, "added_cations_1e14_per_cm2": {"Mo": 10.88}, "method": "Learned potentials made this structure. NEP89 quenched the two films, and PET-MAD relaxed them, and then, with every mass set to 25 u, melted the middle of the stack at 5000 K, held it at 3200 K for 4.5 ps, cooled it to 1400 K in 9 ps and then to 100 K, and relaxed it. r²SCAN at 500 eV (PAW, Γ point, dipole correction) then relaxed it for up to 12 steps, towards 0.12 eV/Å. Atoms tagged 0 stayed where the potentials put them, and those tagged 2 moved as one body. The undoped stacks' and crystalline oxides' values were calculated beforehand in the DFT code, with the same PAW files. A threshold shift is the vacuum step of a blank, which is the same stack with a layer of HfO₂, less this stack's. The blank's layer has as many cations as this one. What HSE06 adds to the blank is taken from a blank with eight. No cell was tested for whether bonds still join the silica to the hafnia.", "check_against_measurements": "At this dose the method failed its check. With La, Al and Y, mean shifts from the blank were 0.37 V off, where predicting no shift gives 0.29, though the three came out in the measured order. From the stack with no layer, which wasn't the check's zero, they were 0.20 V off. The measured values were interpolated or scaled from other doses, and the other elements and quantities are unchecked at this one. No measured shift was compared for Mo.", "limits": "There is no silicon channel, gate metal or fixed charge, and the layer was put at the interface by hand. The potentials have no explicit long-range electrostatics. PET-MAD's energies favour large dipoles more than r²SCAN's do, so it probably exaggerates differences between layers. The slab's free faces can set its gap. The melt's height is fixed by an assumed volume for each oxide, which the added thickness mostly repeats.", "note": "This is one small glass. Its step scatters from glass to glass by 0.6 to 1.2 V, depending on the layer, so only the mean of many is a prediction. A state's shares are as the DFT code divides it among the atoms, and another division would give other shares.", "zero_of_the_shifts": "The blank only adds HfO₂ to HfO₂, which should shift nothing, yet its vacuum step lies 0.41 ± 0.05 V from that of the stack with no layer, for an unknown cause. So the zero of these shifts is unsure by about that much, and those from the blank were mostly more negative than the measured ones.", "threshold_shift_of_all_cells_V": {"mean": -0.455, "standard_error": 0.092, "cells": 126, "mean_from_the_stack_with_no_layer": -0.041}, "r2SCAN": {"vacuum_step_hafnia_less_silica_eV": -1.619, "slab_gap_eV": 2.1, "highest_filled_state_shares": {"O": 0.94, "Si": 0.0, "Hf": 0.05, "Mo": 0.01}, "lowest_empty_state_shares": {"O": 0.37, "Si": 0.0, "Hf": 0.03, "Mo": 0.6}, "threshold_shift_V": 0.094, "largest_force_left_eV_per_angstrom": 0.358, "dopants": {"Mo": {"effective_coordination_number": 4.03, "oxygen_bond_angstrom": 1.792, "share_of_its_oxygens_on_Si": 0.16, "share_of_its_oxygens_on_Hf": 0.46}}, "Si_O_Si_bridges": 44, "oxygens_on_one_Si": 8, "O_O_bonds": 0}, "structure_from_the_learned_potentials": {"cell_angstrom": [10.5, 10.5, 33.0], "elements": "O O Si Si O O O O O Si O O O Si Si Si O O Si O Si O O Si O Si O Si O O O O O O O Si Si O Si O Si Si Si O O O Si Si O Si O O O O Si O O Si O O O O O O Si O O O O O Si O Hf O O O O Hf Hf Hf O O O O O Hf O Hf O Hf O O O O Hf Hf O O Hf O O O Hf Hf Hf O O O O Hf O O Hf O O Hf Hf O O O O O O O O Hf O Hf O O O O Hf O O O Hf Hf O Hf O O Hf O O O Mo O O O O O O Mo Mo O O Mo O O O O O Mo Mo Mo O O Mo O O O Mo O O O Mo Mo O O O O O O O O O O O Mo O O", "tags": "010111000101001111101011001110110110000000100001010000011011101101010011221212221111212121112222121211121222112221121122122111121112122122211212111111111111111111111111111111111111111111111111", "positions_angstrom": [[4.548, 9.423, 6.288], [9.824, 3.406, 9.376], [1.286, 8.733, 8.897], [0.68, 2.586, 9.77], [3.334, 9.665, 14.792], [4.074, 0.089, 9.959], [8.358, 1.677, 8.458], [8.595, 7.397, 7.752], [8.01, 4.345, 7.563], [4.124, 6.529, 10.229], [7.079, 8.586, 5.798], [0.524, 1.474, 10.942], [4.397, 6.359, 8.675], [4.321, 5.8, 7.178], [7.303, 10.232, 11.92], [4.95, 9.548, 10.854], [8.766, 8.049, 10.427], [1.345, 6.29, 12.962], [9.777, 9.632, 13.17], [0.946, 1.65, 8.44], [9.335, 7.116, 9.203], [2.76, 8.645, 8.21], [6.05, 1.664, 9.674], [4.415, 3.972, 11.764], [8.089, 6.135, 5.572], [7.242, 4.876, 6.219], [7.207, 8.691, 12.582], [4.436, 1.657, 9.683], [6.524, 9.855, 10.537], [6.336, 0.711, 5.316], [4.583, 8.006, 10.627], [2.535, 6.341, 10.593], [6.229, 2.314, 7.356], [8.03, 6.113, 12.122], [4.886, 5.336, 11.018], [0.662, 1.818, 6.829], [0.393, 9.435, 6.222], [3.767, 2.085, 8.29], [6.037, 2.273, 5.758], [2.039, 2.406, 6.254], [8.977, 3.139, 8.027], [6.831, 1.205, 8.356], [1.359, 0.2, 11.476], [0.237, 0.528, 5.923], [6.647, 10.227, 7.735], [4.456, 2.57, 5.617], [3.451, 2.866, 6.873], [8.364, 7.684, 11.996], [1.895, 8.942, 5.781], [8.783, 4.939, 11.254], [9.952, 2.892, 6.744], [6.951, 3.549, 5.246], [3.434, 4.455, 7.155], [9.718, 8.455, 5.629], [8.378, 7.651, 6.164], [4.098, 2.741, 10.803], [2.761, 0.742, 12.069], [3.227, 8.516, 6.636], [0.771, 10.079, 12.863], [8.918, 5.642, 9.771], [9.23, 10.018, 14.661], [3.613, 6.975, 6.308], [6.814, 1.223, 12.35], [5.58, 3.56, 12.786], [6.135, 9.835, 6.238], [7.935, 3.578, 11.575], [0.512, 7.299, 9.074], [9.643, 8.037, 12.938], [0.296, 9.447, 7.835], [5.799, 5.492, 6.612], [7.033, 2.79, 12.694], [1.403, 9.54, 10.309], [1.434, 0.171, 26.224], [5.269, 8.925, 25.745], [0.967, 1.883, 22.144], [0.066, 0.175, 27.697], [6.314, 7.032, 21.817], [9.272, 1.92, 27.324], [1.434, 7.171, 26.223], [9.272, 8.919, 27.327], [2.854, 4.847, 21.149], [1.095, 9.372, 19.86], [0.932, 0.286, 24.181], [9.481, 3.667, 23.405], [5.314, 7.174, 27.703], [10.349, 5.702, 20.25], [8.126, 0.17, 27.752], [2.503, 5.153, 23.124], [2.546, 1.921, 25.94], [9.706, 5.77, 23.754], [6.01, 10.49, 19.392], [0.096, 3.956, 19.334], [0.067, 7.174, 27.697], [8.126, 3.671, 27.751], [4.019, 8.919, 27.328], [6.683, 7.171, 26.229], [9.202, 7.796, 23.436], [0.019, 5.427, 25.74], [1.824, 10.374, 18.212], [7.794, 1.921, 25.941], [8.055, 9.272, 21.3], [4.026, 3.886, 23.525], [5.709, 5.544, 23.39], [1.434, 3.671, 26.223], [4.851, 1.96, 23.623], [8.126, 7.17, 27.754], [5.315, 0.173, 27.701], [7.795, 5.422, 25.94], [0.428, 5.621, 22.134], [4.057, 8.937, 23.772], [7.797, 8.92, 25.941], [5.315, 3.673, 27.703], [4.018, 5.42, 27.329], [1.212, 7.008, 24.124], [6.101, 1.725, 21.91], [4.019, 1.92, 27.33], [7.088, 8.849, 23.044], [6.41, 7.324, 24.218], [0.02, 8.925, 25.74], [5.268, 5.426, 25.746], [4.472, 8.422, 19.079], [0.066, 3.672, 27.695], [2.874, 3.672, 27.751], [6.508, 3.416, 24.022], [3.627, 1.378, 21.883], [1.928, 0.173, 21.344], [3.883, 6.613, 23.416], [6.684, 0.17, 26.23], [6.762, 10.476, 24.137], [6.06, 4.456, 21.605], [9.584, 7.524, 19.817], [2.874, 0.17, 27.752], [6.629, 5.948, 20.309], [0.019, 1.926, 25.738], [2.548, 8.921, 25.937], [10.455, 9.876, 21.926], [9.27, 5.421, 27.325], [6.683, 3.671, 26.229], [5.268, 1.926, 25.745], [7.687, 3.421, 22.296], [8.428, 5.067, 20.496], [2.873, 7.171, 27.75], [0.436, 8.847, 23.638], [2.546, 5.421, 25.939], [4.979, 1.344, 14.415], [2.364, 1.723, 14.426], [3.093, 5.241, 19.359], [1.674, 3.755, 10.245], [1.284, 3.605, 16.126], [2.795, 1.335, 17.179], [4.951, 2.528, 19.57], [6.539, 4.864, 16.062], [3.315, 0.218, 19.776], [4.956, 1.148, 20.489], [9.162, 9.684, 16.492], [7.862, 5.375, 23.168], [9.138, 10.337, 19.135], [3.758, 0.367, 13.669], [8.911, 10.434, 12.038], [8.684, 2.337, 20.746], [3.019, 4.312, 12.571], [0.859, 1.33, 19.508], [7.504, 9.85, 17.112], [0.043, 2.054, 23.65], [2.643, 2.637, 15.929], [6.085, 3.323, 15.544], [4.153, 3.635, 15.632], [5.261, 8.5, 16.635], [9.584, 9.231, 20.358], [6.375, 2.308, 16.849], [7.464, 2.918, 14.251], [3.423, 6.289, 17.438], [5.928, 8.899, 18.36], [2.266, 8.78, 17.084], [9.016, 2.243, 17.889], [0.129, 0.086, 17.077], [9.827, 2.334, 19.356], [1.614, 5.19, 11.724], [3.87, 0.32, 24.237], [9.534, 8.071, 16.733], [6.995, 7.621, 18.921], [4.815, 9.854, 12.451], [5.244, 9.305, 22.333], [1.324, 3.72, 24.129], [3.297, 7.032, 14.866], [1.585, 6.285, 19.321], [2.827, 3.816, 18.499], [9.032, 1.342, 23.278], [2.325, 9.11, 22.632], [3.541, 7.672, 16.398], [10.298, 4.684, 11.789], [4.874, 5.614, 19.391]]}, "structure_after_r2SCAN": {"cell_angstrom": [10.5, 10.5, 33.0], "elements": "O O Si Si O O O O O Si O O O Si Si Si O O Si O Si O O Si O Si O Si O O O O O O O Si Si O Si O Si Si Si O O O Si Si O Si O O O O Si O O Si O O O O O O Si O O O O O Si O Hf O O O O Hf Hf Hf O O O O O Hf O Hf O Hf O O O O Hf Hf O O Hf O O O Hf Hf Hf O O O O Hf O O Hf O O Hf Hf O O O O O O O O Hf O Hf O O O O Hf O O O Hf Hf O Hf O O Hf O O O Mo O O O O O O Mo Mo O O Mo O O O O O Mo Mo Mo O O Mo O O O Mo O O O Mo Mo O O O O O O O O O O O Mo O O", "tags": "010111000101001111101011001110110110000000100001010000011011101101010011221212221111212121112222121211121222112221121122122111121112122122211212111111111111111111111111111111111111111111111111", "positions_angstrom": [[4.548, 9.423, 6.288], [9.827, 3.398, 9.378], [1.286, 8.733, 8.897], [0.71, 2.618, 9.759], [3.394, 9.598, 14.712], [4.143, 0.06, 9.926], [8.358, 1.677, 8.458], [8.595, 7.397, 7.752], [8.01, 4.345, 7.563], [4.176, 6.522, 10.235], [7.079, 8.586, 5.798], [0.633, 1.518, 10.951], [4.397, 6.359, 8.675], [4.321, 5.8, 7.178], [7.395, 10.242, 11.903], [5.046, 9.534, 10.813], [8.768, 8.054, 10.405], [1.387, 6.257, 13.021], [9.892, 9.628, 13.106], [0.946, 1.65, 8.44], [9.339, 7.112, 9.194], [2.76, 8.645, 8.21], [6.064, 1.684, 9.677], [4.438, 3.947, 11.735], [8.089, 6.135, 5.572], [7.242, 4.876, 6.219], [7.304, 8.721, 12.595], [4.451, 1.646, 9.67], [6.622, 9.868, 10.514], [6.336, 0.711, 5.316], [4.711, 7.986, 10.591], [2.6, 6.386, 10.656], [6.229, 2.314, 7.356], [8.075, 6.127, 12.138], [4.933, 5.307, 10.995], [0.662, 1.818, 6.829], [0.393, 9.435, 6.222], [3.767, 2.085, 8.29], [6.037, 2.273, 5.758], [2.039, 2.406, 6.254], [8.977, 3.139, 8.027], [6.831, 1.205, 8.356], [1.462, 0.229, 11.456], [0.237, 0.528, 5.923], [6.647, 10.227, 7.735], [4.456, 2.57, 5.617], [3.451, 2.866, 6.873], [8.421, 7.688, 11.979], [1.895, 8.942, 5.781], [8.824, 4.946, 11.273], [9.952, 2.892, 6.744], [6.951, 3.549, 5.246], [3.434, 4.455, 7.155], [9.718, 8.455, 5.629], [8.378, 7.651, 6.164], [4.076, 2.73, 10.772], [2.863, 0.758, 12.066], [3.227, 8.516, 6.636], [0.882, 10.088, 12.834], [8.943, 5.644, 9.784], [9.425, 9.973, 14.641], [3.613, 6.975, 6.308], [6.898, 1.215, 12.351], [5.595, 3.494, 12.738], [6.135, 9.835, 6.238], [7.973, 3.592, 11.605], [0.512, 7.299, 9.074], [9.746, 8.038, 12.855], [0.296, 9.447, 7.835], [5.799, 5.492, 6.612], [7.063, 2.787, 12.7], [1.443, 9.56, 10.295], [1.714, -0.274, 26.222], [5.549, 8.48, 25.743], [1.322, 1.414, 22.146], [0.345, -0.27, 27.695], [6.679, 6.55, 21.816], [9.551, 1.476, 27.322], [1.713, 6.726, 26.221], [9.551, 8.474, 27.325], [3.212, 4.228, 21.033], [1.452, 8.98, 19.868], [1.206, -0.133, 24.181], [9.945, 3.302, 23.301], [5.594, 6.729, 27.701], [10.778, 5.373, 20.163], [8.406, -0.274, 27.75], [2.922, 4.557, 23.002], [2.826, 1.476, 25.938], [10.099, 5.371, 23.689], [6.381, 9.999, 19.367], [0.533, 3.553, 19.415], [0.346, 6.729, 27.695], [8.405, 3.226, 27.749], [4.298, 8.475, 27.326], [6.962, 6.726, 26.227], [9.499, 7.38, 23.41], [0.298, 4.982, 25.738], [2.213, 9.909, 18.2], [8.074, 1.476, 25.939], [8.393, 8.745, 21.283], [4.418, 3.34, 23.431], [6.084, 5.05, 23.358], [1.713, 3.226, 26.221], [5.287, 1.332, 23.607], [8.405, 6.725, 27.752], [5.594, -0.272, 27.7], [8.074, 4.977, 25.938], [0.838, 5.26, 22.059], [4.355, 8.426, 23.763], [8.076, 8.475, 25.939], [5.594, 3.228, 27.701], [4.298, 4.976, 27.327], [1.48, 6.604, 24.144], [6.502, 1.207, 21.842], [4.298, 1.475, 27.328], [7.394, 8.374, 23.018], [6.668, 6.888, 24.206], [0.299, 8.48, 25.738], [5.548, 4.981, 25.744], [4.816, 7.951, 18.938], [0.345, 3.227, 27.693], [3.153, 3.227, 27.749], [6.857, 2.94, 24.03], [4.036, 0.867, 21.871], [2.306, -0.256, 21.321], [4.201, 6.063, 23.308], [6.963, -0.275, 26.228], [6.989, 10.092, 24.09], [6.507, 3.957, 21.576], [10.035, 7.23, 19.641], [3.154, -0.274, 27.75], [7.011, 5.467, 20.311], [0.298, 1.481, 25.736], [2.827, 8.476, 25.935], [10.781, 9.461, 21.929], [9.55, 4.976, 27.323], [6.962, 3.226, 26.227], [5.547, 1.481, 25.743], [8.11, 2.925, 22.372], [8.889, 4.872, 20.45], [3.152, 6.726, 27.748], [0.743, 8.428, 23.636], [2.826, 4.976, 25.937], [5.172, 1.183, 14.418], [2.61, 1.74, 14.493], [3.489, 4.741, 19.289], [1.684, 3.823, 10.2], [1.57, 3.507, 16.253], [2.861, 0.986, 17.137], [5.334, 2.061, 19.53], [6.979, 4.212, 16.682], [3.715, -0.251, 19.742], [5.351, 0.673, 20.444], [9.501, 9.147, 16.308], [8.22, 4.91, 23.209], [9.508, 10.203, 19.36], [3.879, 0.318, 13.652], [9.006, 10.445, 12.008], [9.032, 2.092, 20.669], [3.049, 4.294, 12.542], [1.318, 0.934, 19.538], [7.979, 9.241, 17.21], [0.409, 1.651, 23.646], [2.884, 2.474, 16.089], [6.395, 2.896, 15.791], [4.523, 3.316, 15.845], [5.741, 8.036, 16.559], [9.933, 8.878, 20.354], [6.71, 1.559, 16.766], [7.529, 2.902, 14.255], [3.876, 5.762, 17.297], [6.332, 8.412, 18.329], [2.765, 8.356, 17.076], [9.591, 1.877, 17.816], [0.424, -0.697, 17.185], [10.265, 1.917, 19.352], [1.649, 5.21, 11.739], [4.175, -0.191, 24.242], [9.806, 7.515, 16.061], [7.348, 7.131, 18.954], [4.903, 9.814, 12.406], [5.543, 8.806, 22.327], [1.682, 3.22, 24.112], [3.736, 6.8, 14.8], [2.083, 5.884, 19.239], [3.255, 3.353, 18.326], [9.318, 1.066, 23.242], [2.633, 8.672, 22.644], [4.014, 7.233, 16.396], [10.332, 4.681, 11.812], [5.215, 5.218, 19.384]]}, "run_times": ["melt and quench of 2 cells with the learned potential PET-MAD, 64 runs (192 atoms): 2,609 to 7,186 s each on 4 vCPUs (AMD EPYC, Intel Xeon).", "r²SCAN relaxation, 127 runs (192 atoms): 134 to 1,825 s each on 16 vCPUs (AMD EPYC, Intel Xeon).", "HSE06 single point, 4 runs (192 atoms): 673 to 874 s each on 16 vCPUs (AMD EPYC)."]}